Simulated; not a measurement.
{"material": "amorphous MgZnO₂ on 4H-SiC", "family": "amorphous insulators on GaN and silicon carbide", "design": {"channel": "4H-SiC", "host": "Mg", "guest": "Zn", "share": 0.5, "nitrogen": 0}, "what": "one cell of amorphous MgZnO₂", "formula": "Mg34Zn34O68", "method": "Quenched from the melt with the learned potential PET-MAD, which also gave the vibrations, and relaxed with its cell in r²SCAN (our DFT code). The gap with vibrations is from one snapshot, so its difference from the gap at rest is noisy. A gap is at Γ. It passes over one filled level for every 20 anions, and up to as many empty ones that are spread over fewer than ten atoms. The optical permittivity is from r²SCAN in VASP.", "check_against_measurements": {"summary": "Barriers for holes were compared with 18 photoemission values from three groups, mostly of simple oxides on GaN. A change of insulator within one group's values was 0.63 eV off, against 1.03 eV for predicting no change, but among the metal oxides alone it was hardly better than predicting no change. Barriers for electrons failed the same check (1.6 eV off, no better than no change), and oxynitrides, the interface's own dipole and the other properties are unchecked.", "properties": {"barrier for holes": {"bar": "missed, with an error in a change of 0.63 eV, where 0.5 was allowed and predicting no change gives 1.03", "least_change_taken_as_resolved": "0.65 eV"}}, "failed": {"barrier for electrons": "an error in a change of 1.63 eV, against a bar of 0.50 and 1.60 for predicting no change"}}, "known_limit": "Against 12 measured cases on GaN and SiC, ten of this method's conduction edges were within about 0.8 eV, as often high as low. MgO's was about 3 eV too low, and that of an oxide of Al and Ti 1.5 eV too high. So a change in the barrier for electrons between insulators was no better than predicting none.", "caveats": ["By our own rule, a cell is partly crystallised if its cations' strongest Bragg peak is over half a perfect crystal's. Glassy ones have 0.15 to 0.4 of it, and some lie between.", "The hybrid's gaps of these glasses can miss those of real films by about 2 eV either way. Silica's is 9.9 eV against a measured 8.9 (Afanas'ev and Stesmans, 2000), and MgO's barriers on GaN are 2.3 eV for holes and 0.1 for electrons, against a measured 1.2 and 2.8 (Supardan and colleagues, 2019)."], "quench_ps": 15.0, "partly_crystallised": false, "density_g_cm3": 4.124, "optical_permittivity_zz": 3.512, "gap_ev": {"r2scan": 1.948, "hse06": 3.073, "dielectric_dependent_pbe0": 4.127, "dielectric_dependent_pbe0_with_vibrations": 3.842}, "cations": {"Mg": {"anions_around": 4.441, "median_bond_angstrom": 2.008}, "Zn": {"anions_around": 3.912, "median_bond_angstrom": 1.972}}, "largest_force_left_ev_angstrom": 0.027, "structure_from_learned_potential": {"lattice_angstrom": [[11.875, 0.0, 0.0], [0.0, 11.875, 0.0], [0.0, 0.0, 11.875]], "sites_fractional": [["Zn", 0.3405, 0.8948, 0.2116], ["Zn", 0.8108, 0.211, 0.4272], ["Mg", 0.6044, 0.6598, 0.043], ["O", 0.2602, 0.8761, 0.5676], ["Zn", 0.5902, 0.0229, 0.7882], ["Mg", 0.8952, 0.6325, 0.2289], ["Zn", 0.1591, 0.5054, 0.7141], ["O", 0.7204, 0.092, 0.5027], ["O", 0.8212, 0.212, 0.2607], ["O", 0.7223, 0.1314, 0.0259], ["Mg", 0.9848, 0.885, 0.2936], ["O", 0.9347, 0.2759, 0.9219], ["O", 0.3888, 0.4406, 0.0601], ["Zn", 0.561, 0.6802, 0.5184], ["Mg", 0.3167, 0.4682, 0.9161], ["Mg", 0.7902, 0.8983, 0.8622], ["O", 0.9168, 0.5167, 0.9453], ["Mg", 0.7013, 0.1271, 0.187], ["Zn", 0.7554, 0.4546, 0.0905], ["O", 0.0839, 0.6324, 0.8045], ["Zn", 0.2994, 0.3709, 0.3133], ["Mg", 0.4472, 0.5212, 0.6784], ["O", 0.1638, 0.6489, 0.4712], ["Zn", 0.612, 0.8659, 0.3128], ["O", 0.8802, 0.5668, 0.384], ["Mg", 0.1688, 0.2373, 0.1356], ["Mg", 0.0076, 0.0762, 0.7462], ["Mg", 0.8262, 0.6598, 0.9532], ["O", 0.6284, 0.7028, 0.3592], ["Zn", 0.9866, 0.0865, 0.5296], ["O", 0.0012, 0.9538, 0.6325], ["O", 0.858, 0.7851, 0.2889], ["O", 0.4898, 0.9738, 0.6661], ["O", 0.9539, 0.9708, 0.1522], ["Zn", 0.4915, 0.8645, 0.0436], ["O", 0.3648, 0.2172, 0.6939], ["O", 0.7177, 0.9745, 0.2539], ["O", 0.1075, 0.3834, 0.0673], ["Zn", 0.6592, 0.5852, 0.259], ["Mg", 0.9332, 0.3472, 0.606], ["O", 0.4463, 0.1776, 0.4606], ["Zn", 0.3807, 0.274, 0.0557], ["O", 0.827, 0.752, 0.7722], ["Zn", 0.6052, 0.3221, 0.334], ["O", 0.1348, 0.8497, 0.9835], ["O", 0.2596, 0.3334, 0.4921], ["Mg", 0.7925, 0.9656, 0.4033], ["Mg", 0.2869, 0.1683, 0.8304], ["O", 0.7535, 0.8508, 0.5116], ["O", 0.2959, 0.5454, 0.632], ["Zn", 0.757, 0.1379, 0.6696], ["Mg", 0.3659, 0.6267, 0.0834], ["O", 0.2286, 0.6126, 0.9864], ["O", 0.8086, 0.4185, 0.6934], ["O", 0.7345, 0.9697, 0.7185], ["Mg", 0.455, 0.7034, 0.296], ["Mg", 0.6288, 0.2258, 0.935], ["Mg", 0.4019, 0.142, 0.2976], ["O", 0.0631, 0.6518, 0.2008], ["Mg", 0.102, 0.2764, 0.8951], ["Zn", 0.1996, 0.4869, 0.4972], ["Mg", 0.2937, 0.7038, 0.5787], ["O", 0.8352, 0.8203, 0.0025], ["Mg", 0.633, 0.9386, 0.5775], ["O", 0.9037, 0.4522, 0.1861], ["O", 0.4999, 0.8369, 0.2015], ["O", 0.9426, 0.0204, 0.3857], ["Mg", 0.2218, 0.9967, 0.9818], ["O", 0.7522, 0.6251, 0.1178], ["O", 0.3099, 0.7595, 0.7579], ["Mg", 0.093, 0.8471, 0.5348], ["Zn", 0.5854, 0.1004, 0.4102], ["O", 0.3217, 0.2484, 0.2018], ["Mg", 0.8562, 0.4031, 0.3409], ["Mg", 0.1705, 0.7149, 0.3242], ["O", 0.1502, 0.4234, 0.3255], ["Mg", 0.8089, 0.8763, 0.1568], ["Mg", 0.8359, 0.4009, 0.8507], ["O", 0.3124, 0.0078, 0.8428], ["O", 0.5301, 0.6667, 0.6945], ["O", 0.3224, 0.0009, 0.3302], ["Zn", 0.8604, 0.1352, 0.9562], ["O", 0.9476, 0.3042, 0.4453], ["O", 0.5749, 0.9384, 0.9241], ["O", 0.6729, 0.616, 0.8931], ["O", 0.4529, 0.4083, 0.3433], ["Mg", 0.4899, 0.446, 0.1871], ["Zn", 0.0798, 0.4851, 0.198], ["Mg", 0.9489, 0.1119, 0.2459], ["O", 0.4625, 0.7152, 0.977], ["O", 0.9102, 0.1803, 0.6513], ["O", 0.4601, 0.2045, 0.9392], ["O", 0.4141, 0.725, 0.4573], ["Zn", 0.326, 0.9184, 0.7109], ["Mg", 0.8606, 0.862, 0.6352], ["O", 0.5061, 0.6057, 0.1726], ["O", 0.1355, 0.1841, 0.7573], ["Zn", 0.5043, 0.2961, 0.7341], ["Zn", 0.9636, 0.6786, 0.7184], ["Zn", 0.1568, 0.7286, 0.0931], ["Zn", 0.697, 0.4452, 0.5743], ["O", 0.5638, 0.1764, 0.2645], ["O", 0.4538, 0.4415, 0.8234], ["Zn", 0.4555, 0.7276, 0.8201], ["Zn", 0.427, 0.3395, 0.4992], ["Zn", 0.0009, 0.5901, 0.4921], ["Zn", 0.4308, 0.1046, 0.5992], ["O", 0.5386, 0.9434, 0.4388], ["O", 0.6526, 0.428, 0.2137], ["Zn", 0.2107, 0.2225, 0.6129], ["O", 0.2048, 0.1717, 0.9853], ["Zn", 0.1954, 0.7364, 0.8656], ["O", 0.2918, 0.7293, 0.2069], ["Zn", 0.3797, 0.8993, 0.4558], ["Zn", 0.4433, 0.0431, 0.9463], ["O", 0.6988, 0.3772, 0.9522], ["Mg", 0.6959, 0.6539, 0.7265], ["Mg", 0.1637, 0.0353, 0.3647], ["Zn", 0.9442, 0.3719, 0.0532], ["O", 0.6295, 0.1874, 0.7687], ["O", 0.1018, 0.1641, 0.263], ["Zn", 0.592, 0.4781, 0.8859], ["O", 0.7209, 0.3559, 0.4385], ["O", 0.1233, 0.8677, 0.3674], ["Mg", 0.1021, 0.2724, 0.3974], ["O", 0.533, 0.4007, 0.6059], ["Mg", 0.0861, 0.5238, 0.938], ["O", 0.052, 0.4671, 0.596], ["Mg", 0.7917, 0.7028, 0.443], ["O", 0.3575, 0.9705, 0.0687], ["O", 0.1387, 0.1354, 0.4951], ["O", 0.9597, 0.7347, 0.5667], ["O", 0.7028, 0.612, 0.5644], ["O", 0.9289, 0.0111, 0.8805], ["O", 0.1791, 0.4147, 0.8478], ["Zn", 0.9812, 0.9095, 0.0026]]}, "structure_after_r2scan": {"lattice_angstrom": [[12.031, -0.15, 0.036], [-0.15, 11.652, -0.101], [0.036, -0.101, 11.885]], "sites_fractional": [["Zn", 0.3403, 0.8941, 0.2157], ["Zn", 0.8095, 0.2055, 0.4235], ["Mg", 0.6009, 0.6565, 0.0414], ["O", 0.2625, 0.8777, 0.5677], ["Zn", 0.5925, 0.0205, 0.7892], ["Mg", 0.8936, 0.6301, 0.2317], ["Zn", 0.1607, 0.5073, 0.714], ["O", 0.7203, 0.0893, 0.5038], ["O", 0.8247, 0.212, 0.2556], ["O", 0.716, 0.121, 0.0189], ["Mg", 0.9855, 0.8838, 0.2961], ["O", 0.9339, 0.2758, 0.9203], ["O", 0.377, 0.4395, 0.058], ["Zn", 0.5626, 0.6812, 0.5197], ["Mg", 0.3174, 0.4756, 0.912], ["Mg", 0.8057, 0.8984, 0.8567], ["O", 0.9192, 0.5199, 0.9424], ["Mg", 0.7023, 0.1239, 0.1839], ["Zn", 0.7523, 0.4508, 0.0911], ["O", 0.0888, 0.6383, 0.8025], ["Zn", 0.3006, 0.373, 0.3194], ["Mg", 0.4505, 0.5306, 0.6837], ["O", 0.1658, 0.6502, 0.4743], ["Zn", 0.6097, 0.8634, 0.3101], ["O", 0.8834, 0.5634, 0.3859], ["Mg", 0.1709, 0.2482, 0.1442], ["Mg", 0.009, 0.0794, 0.7469], ["Mg", 0.8238, 0.6579, 0.955], ["O", 0.6265, 0.6994, 0.3591], ["Zn", 0.9844, 0.0861, 0.5296], ["O", 0.0036, 0.9542, 0.633], ["O", 0.8558, 0.7843, 0.2932], ["O", 0.4908, 0.9762, 0.6647], ["O", 0.9551, 0.9678, 0.1554], ["Zn", 0.4799, 0.8574, 0.0463], ["O", 0.3632, 0.2175, 0.6911], ["O", 0.7185, 0.9702, 0.251], ["O", 0.102, 0.3846, 0.0674], ["Zn", 0.6506, 0.5811, 0.2546], ["Mg", 0.9335, 0.3457, 0.6043], ["O", 0.4514, 0.1812, 0.4598], ["Zn", 0.3664, 0.2696, 0.0455], ["O", 0.8321, 0.7533, 0.7679], ["Zn", 0.6021, 0.3241, 0.3339], ["O", 0.1341, 0.8513, 0.9879], ["O", 0.262, 0.3359, 0.4889], ["Mg", 0.791, 0.9563, 0.4], ["Mg", 0.2846, 0.1711, 0.8274], ["O", 0.753, 0.8467, 0.5146], ["O", 0.2999, 0.5452, 0.6346], ["Zn", 0.7577, 0.1422, 0.671], ["Mg", 0.3631, 0.6217, 0.0859], ["O", 0.227, 0.6175, 0.9879], ["O", 0.8091, 0.4134, 0.6907], ["O", 0.7358, 0.971, 0.7228], ["Mg", 0.4526, 0.6978, 0.2985], ["Mg", 0.626, 0.2235, 0.9347], ["Mg", 0.4069, 0.1443, 0.296], ["O", 0.06, 0.6564, 0.2034], ["Mg", 0.1028, 0.28, 0.9013], ["Zn", 0.2039, 0.4899, 0.4992], ["Mg", 0.2978, 0.7058, 0.5827], ["O", 0.8351, 0.8217, 0.0], ["Mg", 0.6352, 0.9393, 0.5782], ["O", 0.898, 0.4547, 0.1842], ["O", 0.4952, 0.8357, 0.2034], ["O", 0.9373, 0.0211, 0.3865], ["Mg", 0.2202, 0.0005, 0.9868], ["O", 0.748, 0.6257, 0.1172], ["O", 0.3186, 0.762, 0.7606], ["Mg", 0.0972, 0.847, 0.5373], ["Zn", 0.5876, 0.1012, 0.411], ["O", 0.3272, 0.252, 0.2033], ["Mg", 0.8571, 0.3976, 0.3379], ["Mg", 0.1696, 0.715, 0.327], ["O", 0.1515, 0.4217, 0.3198], ["Mg", 0.8107, 0.8705, 0.1573], ["Mg", 0.8362, 0.3996, 0.8483], ["O", 0.3017, 0.0091, 0.8438], ["O", 0.5353, 0.6802, 0.6953], ["O", 0.3256, 0.0022, 0.3351], ["Zn", 0.8565, 0.1348, 0.9556], ["O", 0.9461, 0.3009, 0.4432], ["O", 0.5409, 0.9137, 0.9015], ["O", 0.6747, 0.6169, 0.8908], ["O", 0.4543, 0.4134, 0.346], ["Mg", 0.4804, 0.4356, 0.183], ["Zn", 0.0792, 0.489, 0.1983], ["Mg", 0.9515, 0.1124, 0.2475], ["O", 0.4608, 0.7045, 0.9764], ["O", 0.9113, 0.1798, 0.6532], ["O", 0.4611, 0.2003, 0.9377], ["O", 0.4158, 0.7222, 0.4601], ["Zn", 0.3267, 0.9217, 0.7109], ["Mg", 0.8643, 0.8594, 0.6308], ["O", 0.5028, 0.6003, 0.1722], ["O", 0.136, 0.1881, 0.7608], ["Zn", 0.5043, 0.297, 0.7338], ["Zn", 0.9685, 0.6812, 0.7202], ["Zn", 0.1596, 0.731, 0.0966], ["Zn", 0.698, 0.4409, 0.5732], ["O", 0.5672, 0.1716, 0.2637], ["O", 0.4545, 0.4424, 0.8241], ["Zn", 0.4696, 0.7599, 0.8224], ["Zn", 0.428, 0.345, 0.5016], ["Zn", 0.0026, 0.5868, 0.4932], ["Zn", 0.4335, 0.1055, 0.5964], ["O", 0.5418, 0.941, 0.4396], ["O", 0.6421, 0.4208, 0.2045], ["Zn", 0.2114, 0.2251, 0.6145], ["O", 0.2125, 0.1811, 0.9901], ["Zn", 0.204, 0.7423, 0.8676], ["O", 0.2906, 0.7249, 0.2114], ["Zn", 0.3843, 0.8987, 0.4579], ["Zn", 0.4351, 0.0371, 0.9396], ["O", 0.6997, 0.3764, 0.9493], ["Mg", 0.6966, 0.6586, 0.7247], ["Mg", 0.1696, 0.0379, 0.3672], ["Zn", 0.9415, 0.3771, 0.05], ["O", 0.6282, 0.1884, 0.7674], ["O", 0.1051, 0.1629, 0.2654], ["Zn", 0.5936, 0.4759, 0.8836], ["O", 0.7212, 0.3518, 0.4344], ["O", 0.1223, 0.87, 0.3695], ["Mg", 0.1012, 0.2746, 0.4002], ["O", 0.5338, 0.4056, 0.6089], ["Mg", 0.0865, 0.5307, 0.9354], ["O", 0.0561, 0.4639, 0.5947], ["Mg", 0.7891, 0.696, 0.4433], ["O", 0.354, 0.9685, 0.0705], ["O", 0.1362, 0.1383, 0.4972], ["O", 0.9636, 0.733, 0.5676], ["O", 0.7012, 0.6088, 0.5641], ["O", 0.9352, 0.0128, 0.883], ["O", 0.179, 0.4191, 0.8485], ["Zn", 0.9832, 0.9091, 0.0048]]}, "run_times": ["r²SCAN and HSE06 on the channel's crystal in our DFT code (8 atoms): 8 s on 16 vCPUs (Intel Xeon).", "melt, quench and vibrations of the glass with PET-MAD, 6 runs (136 atoms): 1,378 to 4,436 s each on 4 vCPUs (AMD EPYC, Intel Xeon).", "r²SCAN relaxation of the glass in our DFT code, 6 runs (136 atoms): 295 to 636 s each on 16 vCPUs (AMD EPYC, Intel Xeon).", "levels of the glass in our DFT code, once with HSE06 and twice with dielectric-dependent PBE0, 6 runs (136 atoms): 418 to 1,185 s each on 16 vCPUs (AMD EPYC, Intel Xeon).", "melt and quench of the insulator on the channel with PET-MAD, 10 runs (308 atoms): 1,078 to 2,075 s each on 16 vCPUs (AMD EPYC, Intel Xeon).", "r²SCAN relaxation of the stack in our DFT code, 10 runs (404 atoms): 194 to 737 s each on 16 vCPUs (AMD EPYC, Intel Xeon)."]}